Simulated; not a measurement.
{"formula": "FeIBr5", "space_group": "C2/c", "property": "Bader charges", "method": {"name": "r²SCAN+U+rVV10 (U = 2.5 eV on Fe), with Bader's analysis of the density", "program": "our DFT code", "known_error": "In our tests on over 100 crystals, our DFT code's and VASP's mean charges of an element differed by 0.01 e in the median, and by about 0.3 e at most, in perchlorates, where our DFT code's match a calculation with all the electrons."}, "notes": ["Sites are numbered by element in the order of the structure's list, and are given only where an element's atoms differ by 0.05 e or more.", "A Bader charge is not an oxidation state: in a salt it's usually smaller, and in an alloy it also counts how the atoms share the space.", "Our own script averages the atoms' charges, and gives any maximum of the density on a bond between two like atoms of a non-metal or metalloid to those atoms.", "Electrons between the atoms, as in an electride, count as an atom's unless the density has a maximum there.", "The values leave out spin–orbit coupling.", "The remaining notes are on the crystal's structure and ground state.", "r²SCAN+U+rVV10 can choose the wrong magnetic order, or give one to a crystal that really has none."], "caution": "The crystal's structure or ground state is in some doubt; see the notes after the results.", "structure": {"cell": {"a": 10.251, "b": 10.154, "c": 9.646, "beta": 108.63}, "sites": [["Fe", "4e", 0, 0.2384, 0.25], ["I", "4c", 0.25, 0.25, 0], ["Br", "4e", 0, 0.7341, 0.25], ["Br", "8f", 0.1311, 0.4025, 0.1642], ["Br", "8f", 0.1248, 0.1121, 0.4431]], "relaxed_in": "r²SCAN+U+rVV10 (U = 2.5 eV on Fe)", "starting_structure": "a calculated one from the Alexandria database"}, "values": {"mean_charges_e": {"Fe": 1.38, "I": 0.54, "Br": -0.38}, "charges_of_unlike_sites_e": {"Br1": -0.3, "Br2": -0.34, "Br3": -0.47}, "mean_basin_volumes_Å3": {"Fe": 12.7, "I": 34.5, "Br": 38.0}}, "ground_state": {"method": "r²SCAN+U+rVV10", "program": "our DFT code", "energy_above_hull_meV_per_atom": 109, "magnetic_order": "antiferromagnetic"}, "notes_on_the_results": {"notes": ["The remaining notes are on the crystal's structure and ground state.", "The crystal's relaxation moved far from the starting structure.", "The crystal comes out as a metal with its U, which suits insulators: a U favours moments, and an order of charges or orbitals that would open a gap can be missed."]}, "run_times": {"this_property": ["Our DFT code, r²SCAN+U+rVV10 single point with Bader charges (28 atoms, 96 k-points, spin-polarised): 3.0 min on 16 vCPUs (Intel Xeon)."]}}